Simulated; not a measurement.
{"formula": "AgMn(PO4)2", "space_group": "C2/m", "property": "phonon spectrum", "method": {"name": "harmonic phonons by finite displacements in r²SCAN+U", "program": "Our DFT code for the forces and phonopy 4.13 for the interpolation, with our own scripts for the force constants and sums", "known_error": "In our tests of r²SCAN, 11 of 136 crystals with a measured structure had an imaginary mode, and in 7 crystals whose lowest mode was at 20i to 73i cm⁻¹, VASP's lay within 9 cm⁻¹ of it."}, "notes": ["The force constants are from frozen waves at 6 distinct wavevectors, on a superlattice that is at least 9 Å across.", "The zone's boundary is listed only where a wave doubles the cell.", "The dispersion's lines are in the reciprocal axes of the conventional cell, and run from Γ up to the wave that doubles the primitive cell. A point with * is interpolated, which is least sure for the lowest branches, and can make a real mode imaginary. On a superlattice under 10 Å across, a low mode with * can be off by half or more, as one was in our test of HfVGe. Without the LO–TO splitting, its longitudinal modes may be too low at ζ = 0, and any interpolated point is less sure.", "A negative frequency is an imaginary one.", "Wavevectors q are in the reciprocal axes of the conventional cell.", "The remaining notes are on the crystal's structure and ground state.", "r²SCAN+U can choose the wrong magnetic order, or give one to a crystal that really has none."], "caution": "Some of these results are doubtful; see the notes after them.", "values": {"has_imaginary_modes": true, "most_imaginary_frequency_cm-1": -72, "most_imaginary_at": "q = (1, 0, 0)", "highest_frequency_cm-1": 1147, "optical_frequencies_at_gamma_cm-1": [71, 90, 147, 150, 177, 185, 233, 240, 276, 300, 323, 332, 352, 388, 436, 447, 448, 470, 475, 511, 521, 522, 537, 635, 657, 868, 899, 922, 951, 1012, 1034, 1053, 1143], "frequencies_at_zone_boundary_cm-1": {"q = (1, 0, 0)": [-72, 59, 61, 132, 135, 172, 178, 199, 240, 243, 264, 275, 276, 317, 319, 332, 358, 405, 426, 436, 475, 482, 491, 541, 541, 546, 635, 697, 870, 903, 938, 960, 1006, 1064, 1103, 1134], "q = (0, 0, 1/2)": [36, 60, 83, 95, 105, 111, 142, 191, 195, 213, 276, 281, 288, 307, 343, 352, 400, 430, 441, 460, 460, 498, 509, 516, 527, 529, 641, 668, 860, 908, 931, 950, 1017, 1031, 1128, 1133], "q = (1, 0, 1/2)": [59, 99, 109, 119, 132, 134, 180, 194, 201, 254, 277, 284, 296, 307, 312, 314, 378, 408, 420, 453, 459, 479, 498, 530, 542, 548, 634, 698, 863, 913, 945, 959, 1008, 1057, 1106, 1128], "q = (1/2, 1/2, 0)": [64, 82, 111, 138, 146, 176, 202, 212, 222, 260, 272, 291, 302, 302, 321, 323, 334, 418, 421, 454, 474, 490, 506, 512, 536, 560, 619, 677, 897, 910, 930, 985, 1013, 1062, 1085, 1134], "q = (1/2, 1/2, 1/2)": [72, 95, 112, 132, 144, 182, 201, 207, 249, 257, 275, 282, 300, 304, 309, 319, 347, 398, 445, 448, 475, 482, 502, 514, 537, 554, 635, 668, 898, 923, 931, 969, 1008, 1034, 1114, 1127]}, "dispersion_cm-1": {"(ζ, 0, 0)": {"ζ = 0": [0, 0, 0, 71, 90, 147, 150, 177, 185, 233, 240, 276, 300, 323, 332, 352, 388, 436, 447, 448, 470, 475, 511, 521, 522, 537, 635, 657, 868, 899, 922, 951, 1012, 1034, 1053, 1143], "ζ = 1/2*": [-39, 59, 60, 125, 126, 158, 160, 176, 204, 239, 256, 270, 296, 298, 333, 334, 406, 424, 424, 436, 458, 480, 489, 522, 539, 557, 642, 674, 877, 894, 928, 962, 1003, 1059, 1076, 1134], "ζ = 1": [-72, 59, 61, 132, 135, 172, 178, 199, 240, 243, 264, 275, 276, 317, 319, 332, 358, 405, 426, 436, 475, 482, 491, 541, 541, 546, 635, 697, 870, 903, 938, 960, 1006, 1064, 1103, 1134]}, "(0, ζ, 0)": {"ζ = 0": [0, 0, 0, 71, 90, 147, 150, 177, 185, 233, 240, 276, 300, 323, 332, 352, 388, 436, 447, 448, 470, 475, 511, 521, 522, 537, 635, 657, 868, 899, 922, 951, 1012, 1034, 1053, 1143], "ζ = 1/2*": [66, 90, 114, 138, 150, 162, 215, 216, 251, 251, 268, 270, 284, 291, 319, 339, 363, 394, 424, 455, 468, 485, 490, 516, 550, 557, 644, 662, 902, 908, 949, 982, 996, 1056, 1090, 1136], "ζ = 1": [-72, 59, 61, 132, 135, 172, 178, 199, 240, 243, 264, 275, 276, 317, 319, 332, 358, 405, 426, 436, 475, 482, 491, 541, 541, 546, 635, 697, 870, 903, 938, 960, 1006, 1064, 1103, 1134]}, "(0, 0, ζ)": {"ζ = 0": [0, 0, 0, 71, 90, 147, 150, 177, 185, 233, 240, 276, 300, 323, 332, 352, 388, 436, 447, 448, 470, 475, 511, 521, 522, 537, 635, 657, 868, 899, 922, 951, 1012, 1034, 1053, 1143], "ζ = 5/24*": [-22, 41, 58, 63, 108, 134, 153, 164, 201, 220, 256, 280, 294, 315, 337, 352, 394, 437, 438, 456, 466, 484, 510, 518, 525, 534, 638, 661, 864, 903, 926, 950, 1014, 1031, 1076, 1146], "ζ = 1/4*": [-20, 49, 63, 69, 108, 130, 157, 161, 204, 217, 260, 282, 292, 312, 339, 352, 395, 436, 439, 457, 465, 487, 510, 518, 526, 533, 638, 663, 863, 904, 927, 950, 1014, 1031, 1084, 1147], "ζ = 1/2": [36, 60, 83, 95, 105, 111, 142, 191, 195, 213, 276, 281, 288, 307, 343, 352, 400, 430, 441, 460, 460, 498, 509, 516, 527, 529, 641, 668, 860, 908, 931, 950, 1017, 1031, 1128, 1133]}}, "density_of_states": {"bin_width_cm-1": 100, "percent_of_modes": [7, 13, 16, 12, 15, 10, 6, 0, 3, 8, 7, 4], "percent_imaginary": 0.1}, "mean_frequency_cm-1": null, "zero_point_energy_meV_per_atom": null, "vibrational_entropy_J_per_K_mol_atoms": null, "isochoric_heat_capacity_J_per_K_mol_atoms": null}, "structure": {"cell": {"a": 7.857, "b": 5.169, "c": 6.829, "beta": 93.26}, "sites": [["Ag", "2a", 0, 0, 0], ["Mn", "2c", 0, 0, 0.5], ["P", "4i", 0.3451, 0, 0.2826], ["O", "4i", 0.2299, 0, 0.4546], ["O", "4i", 0.2585, 0, 0.0793], ["O", "8j", 0.0374, 0.2556, 0.7007]], "relaxed_in": "r²SCAN+U (U = 1.7 eV on Mn)", "starting_structure": "a calculated one, made by putting other elements into a structure from the Materials Project or the Crystallography Open Database and relaxing it with the learned potential PET-OMat"}, "ground_state": {"method": "r²SCAN+U", "program": "our DFT code", "energy_above_hull_meV_per_atom": 16, "magnetic_order": "antiferromagnetic"}, "notes_on_the_results": {"notes": ["No Born charges could be had, so the LO–TO splitting is left out near Γ, and the top of each band of modes may be too low. So may the highest frequency, and any gap between the bands may be too wide or not be real.", "There are imaginary modes at 1 of the 6 wavevectors that were calculated. The lowest calculated mode is 72i cm⁻¹ at the zone-boundary point q = (1, 0, 0). It has 99% of its kinetic energy on O. O moves furthest. So the crystal would distort at 0 K, unless zero-point motion prevents it. Heat can make such a structure stable, which harmonic phonons can't show.", "The sums over the modes don't count as values, since they need every mode to be real. With every imaginary mode, which is 0.1% of all, taken as a real one of the same size, the sums over the zone give a mean frequency of 481 cm⁻¹, a zero-point energy of 89.4 meV per atom, and at 298 K an entropy of 16.2 and a heat capacity of 16.4 J/(K·mol of atoms). The lowest gap in the spectrum runs from 565 to 619 cm⁻¹.", "The forces are those of its calculated antiferromagnetic order at 0 K.", "The remaining notes are on the crystal's structure and ground state.", "The crystal has moments on Ag, which has no U, and in our tests on such compounds the gap in r²SCAN+U was typically a third of HSE06's."]}, "run_times": {"this_property": ["Our DFT code, r²SCAN+U single point, 101 runs (spin-polarised): from 26 s (24 atoms, 192 k-points) to 1.9 min (48 atoms, 96 k-points) on 16 vCPUs (AMD EPYC), summing to 2.1 h.", "Our DFT code, PBEsol+U single point, 12 runs (24 atoms, spin-polarised): from 13 s (24 k-points, light settings) to 24 s (36 k-points) on 4 vCPUs (AMD EPYC), summing to 3.5 min.", "Our DFT code, PBEsol+U single point, 2 runs (24 atoms, spin-polarised): 14 s (144 k-points) and 22 s (192 k-points) on 16 vCPUs (AMD EPYC).", "Our DFT code, PBEsol+U search for the lowest filling of the orbitals, 2 runs (24 atoms, 12 k-points, spin-polarised, light settings): 10 s each on 4 vCPUs (AMD EPYC).", "Our DFT code, PBEsol+U relaxation (24 atoms, 72 k-points, spin-polarised, 7 steps): 21 s on 16 vCPUs (AMD EPYC).", "Our DFT code, PBEsol+U single point with band energies, 2 runs (24 atoms, 144 k-points, spin-polarised): 11 s (bands at 5 k-points) and 30 s (bands at 160 k-points) on 16 vCPUs (AMD EPYC).", "phonopy, phonon spectrum and thermal properties from given force constants (12 atoms): 1 s on 4 vCPUs (AMD EPYC).", "phonopy, phonon density of states from given force constants (12 atoms): 1 s on 4 vCPUs (AMD EPYC).", "phonopy, phonon dispersion from given force constants (12 atoms): 2 s on 4 vCPUs (AMD EPYC).", "Together these used 34 vCPU-hours."]}}